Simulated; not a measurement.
{"formula": "BaLa8CoSi6O26", "space_group": "P1", "property": "electric field gradients and quadrupole couplings", "method": {"name": "r²SCAN+U (U = 2.3 eV on Co)", "program": "dft", "known_error": "In our tests on 74 crystals, none a known magnet or with a U, 83 quadrupole couplings lay typically 10% from the measured ones, but small ones can be far off, and in four salts with nearly degenerate d orbitals Fe's Mössbauer splittings were mostly 1.6 to 3 times too large."}, "notes": ["The gradients are for atoms at rest. Vzz is the tensor's principal value of largest size. A coupling is the size of eQVzz/h, for the isotope's tabulated quadrupole moment Q (Stone, IAEA, INDC(NDS)-0833, 2021). A site's number counts its element's sites in the structure's order.", "The gradients are those of the magnetic state, whose order, uneven filling of the orbitals or slight distortion can give a site a gradient or an asymmetry that the structure's symmetry forbids. Where it makes a site's atoms differ, the largest is given. An NQR line leaves out the hyperfine field of that order, which would split it.", "The remaining notes are on the crystal's structure and ground state.", "The crystal's structure is within 0.1 Å of space group P3.", "In our tests on oxides, the gap in r²SCAN with a U missed measured ones by 0.5 eV on average, and was about as often too wide as too narrow.", "r²SCAN+U can choose the wrong magnetic order, or give one to a crystal that really has none.", "With a U, an order of the d orbitals can distort a crystal far more than it really does."], "caution": "Some of these results are doubtful; see the notes after them.", "values": {"sites": {"Ba": {"Vzz_1e21_V_per_m2": -9.81, "asymmetry": 0.02, "isotope": "137Ba", "quadrupole_coupling_size_MHz": 56.0, "highest_NQR_line_MHz": 28.0}, "La1": {"Vzz_1e21_V_per_m2": -8.32, "asymmetry": 0.02, "isotope": "139La", "quadrupole_coupling_size_MHz": 41.4, "highest_NQR_line_MHz": 8.88}, "La2": {"Vzz_1e21_V_per_m2": -13.7, "asymmetry": 0.81, "isotope": "139La", "quadrupole_coupling_size_MHz": 68.1, "highest_NQR_line_MHz": 13.6}, "La3": {"Vzz_1e21_V_per_m2": -13.5, "asymmetry": 0.85, "isotope": "139La", "quadrupole_coupling_size_MHz": 67.3, "highest_NQR_line_MHz": 13.3}, "La4": {"Vzz_1e21_V_per_m2": -13.3, "asymmetry": 0.84, "isotope": "139La", "quadrupole_coupling_size_MHz": 66.1, "highest_NQR_line_MHz": 13.1}, "La5": {"Vzz_1e21_V_per_m2": -8.11, "asymmetry": 0.03, "isotope": "139La", "quadrupole_coupling_size_MHz": 40.4, "highest_NQR_line_MHz": 8.66}, "La6": {"Vzz_1e21_V_per_m2": -13.6, "asymmetry": 0.49, "isotope": "139La", "quadrupole_coupling_size_MHz": 67.8, "highest_NQR_line_MHz": 14.2}, "La7": {"Vzz_1e21_V_per_m2": -13.7, "asymmetry": 0.51, "isotope": "139La", "quadrupole_coupling_size_MHz": 68.2, "highest_NQR_line_MHz": 14.2}, "La8": {"Vzz_1e21_V_per_m2": -13.8, "asymmetry": 0.5, "isotope": "139La", "quadrupole_coupling_size_MHz": 69.0, "highest_NQR_line_MHz": 14.4}, "Co": {"Vzz_1e21_V_per_m2": -6.35, "asymmetry": 0.57, "Vzz_axis": "at 64° to its shortest bond (to O)", "isotope": "59Co", "quadrupole_coupling_size_MHz": 64.5, "highest_NQR_line_MHz": 13.4}, "Si1": {"Vzz_1e21_V_per_m2": -1.64, "asymmetry": 0.94}, "Si2": {"Vzz_1e21_V_per_m2": -1.61, "asymmetry": 0.95}, "Si3": {"Vzz_1e21_V_per_m2": -1.51, "asymmetry": 0.98}, "Si4": {"Vzz_1e21_V_per_m2": -1.33, "asymmetry": 0.8}, "Si5": {"Vzz_1e21_V_per_m2": -1.2, "asymmetry": 0.85}, "Si6": {"Vzz_1e21_V_per_m2": -1.24, "asymmetry": 0.81}, "O1": {"Vzz_1e21_V_per_m2": 2.79, "asymmetry": 0.27, "isotope": "17O", "quadrupole_coupling_size_MHz": 1.73, "highest_NQR_line_MHz": 0.511}, "O2": {"Vzz_1e21_V_per_m2": 2.79, "asymmetry": 0.28, "isotope": "17O", "quadrupole_coupling_size_MHz": 1.73, "highest_NQR_line_MHz": 0.51}, "O3": {"Vzz_1e21_V_per_m2": 2.82, "asymmetry": 0.29, "isotope": "17O", "quadrupole_coupling_size_MHz": 1.74, "highest_NQR_line_MHz": 0.515}, "O4": {"Vzz_1e21_V_per_m2": 0.67, "asymmetry": 0.02, "isotope": "17O", "quadrupole_coupling_size_MHz": 0.412, "highest_NQR_line_MHz": 0.124}, "O5": {"Vzz_1e21_V_per_m2": 3.73, "asymmetry": 0.74, "isotope": "17O", "quadrupole_coupling_size_MHz": 2.31, "highest_NQR_line_MHz": 0.637}, "O6": {"Vzz_1e21_V_per_m2": 3.73, "asymmetry": 0.74, "isotope": "17O", "quadrupole_coupling_size_MHz": 2.31, "highest_NQR_line_MHz": 0.637}, "O7": {"Vzz_1e21_V_per_m2": 3.74, "asymmetry": 0.74, "isotope": "17O", "quadrupole_coupling_size_MHz": 2.31, "highest_NQR_line_MHz": 0.639}, "O8": {"Vzz_1e21_V_per_m2": -3.57, "asymmetry": 0.71, "isotope": "17O", "quadrupole_coupling_size_MHz": 2.21, "highest_NQR_line_MHz": 0.613}, "O9": {"Vzz_1e21_V_per_m2": -3.59, "asymmetry": 0.68, "isotope": "17O", "quadrupole_coupling_size_MHz": 2.22, "highest_NQR_line_MHz": 0.62}, "O10": {"Vzz_1e21_V_per_m2": -3.71, "asymmetry": 0.68, "isotope": "17O", "quadrupole_coupling_size_MHz": 2.29, "highest_NQR_line_MHz": 0.64}, "O11": {"Vzz_1e21_V_per_m2": 3.86, "asymmetry": 0.53, "isotope": "17O", "quadrupole_coupling_size_MHz": 2.39, "highest_NQR_line_MHz": 0.683}, "O12": {"Vzz_1e21_V_per_m2": 3.87, "asymmetry": 0.54, "isotope": "17O", "quadrupole_coupling_size_MHz": 2.4, "highest_NQR_line_MHz": 0.685}, "O13": {"Vzz_1e21_V_per_m2": 3.83, "asymmetry": 0.55, "isotope": "17O", "quadrupole_coupling_size_MHz": 2.37, "highest_NQR_line_MHz": 0.676}, "O14": {"Vzz_1e21_V_per_m2": 2.96, "asymmetry": 0.6, "isotope": "17O", "quadrupole_coupling_size_MHz": 1.83, "highest_NQR_line_MHz": 0.517}, "O15": {"Vzz_1e21_V_per_m2": 2.94, "asymmetry": 0.6, "isotope": "17O", "quadrupole_coupling_size_MHz": 1.82, "highest_NQR_line_MHz": 0.514}, "O16": {"Vzz_1e21_V_per_m2": 2.96, "asymmetry": 0.59, "isotope": "17O", "quadrupole_coupling_size_MHz": 1.83, "highest_NQR_line_MHz": 0.518}, "O17": {"Vzz_1e21_V_per_m2": 0.97, "asymmetry": 0.04, "isotope": "17O", "quadrupole_coupling_size_MHz": 0.598, "highest_NQR_line_MHz": 0.179}, "O18": {"Vzz_1e21_V_per_m2": 3.72, "asymmetry": 0.17, "isotope": "17O", "quadrupole_coupling_size_MHz": 2.3, "highest_NQR_line_MHz": 0.687}, "O19": {"Vzz_1e21_V_per_m2": 3.72, "asymmetry": 0.17, "isotope": "17O", "quadrupole_coupling_size_MHz": 2.3, "highest_NQR_line_MHz": 0.686}, "O20": {"Vzz_1e21_V_per_m2": 3.73, "asymmetry": 0.17, "isotope": "17O", "quadrupole_coupling_size_MHz": 2.31, "highest_NQR_line_MHz": 0.688}, "O21": {"Vzz_1e21_V_per_m2": 4.35, "asymmetry": 0.1, "isotope": "17O", "quadrupole_coupling_size_MHz": 2.7, "highest_NQR_line_MHz": 0.807}, "O22": {"Vzz_1e21_V_per_m2": 4.33, "asymmetry": 0.05, "isotope": "17O", "quadrupole_coupling_size_MHz": 2.68, "highest_NQR_line_MHz": 0.803}, "O23": {"Vzz_1e21_V_per_m2": 4.35, "asymmetry": 0.02, "isotope": "17O", "quadrupole_coupling_size_MHz": 2.69, "highest_NQR_line_MHz": 0.807}, "O24": {"Vzz_1e21_V_per_m2": 3.53, "asymmetry": 0.47, "isotope": "17O", "quadrupole_coupling_size_MHz": 2.18, "highest_NQR_line_MHz": 0.629}, "O25": {"Vzz_1e21_V_per_m2": 3.53, "asymmetry": 0.47, "isotope": "17O", "quadrupole_coupling_size_MHz": 2.19, "highest_NQR_line_MHz": 0.63}, "O26": {"Vzz_1e21_V_per_m2": 3.52, "asymmetry": 0.48, "isotope": "17O", "quadrupole_coupling_size_MHz": 2.18, "highest_NQR_line_MHz": 0.629}}}, "structure": {"cell": {"a": 7.164, "b": 9.669, "c": 9.671, "alpha": 60.03, "beta": 89.97, "gamma": 89.98}, "sites": [["Ba", "1a", 0, 0, 0], ["La", "1a", 0.0231, 0.3329, 0.3339], ["La", "1a", 0.2604, 0.4219, 0.8938], ["La", "1a", 0.2604, 0.894, 0.6843], ["La", "1a", 0.2607, 0.6846, 0.4229], ["La", "1a", 0.506, 0.9996, 0.0001], ["La", "1a", 0.7581, 0.4366, 0.6529], ["La", "1a", 0.7578, 0.9102, 0.437], ["La", "1a", 0.7588, 0.6532, 0.9095], ["Co", "1a", 0.5265, 0.3363, 0.3303], ["Si", "1a", 0.2756, 0.0722, 0.3], ["Si", "1a", 0.2762, 0.2994, 0.6275], ["Si", "1a", 0.2758, 0.6277, 0.0726], ["Si", "1a", 0.7442, 0.0463, 0.6822], ["Si", "1a", 0.7439, 0.2714, 0.0461], ["Si", "1a", 0.7449, 0.6824, 0.2717], ["O", "1a", 0.0749, 0.0462, 0.3934], ["O", "1a", 0.0753, 0.3929, 0.5604], ["O", "1a", 0.0754, 0.5597, 0.0469], ["O", "1a", 0.1955, 0.6664, 0.6675], ["O", "1a", 0.2687, 0.0044, 0.1769], ["O", "1a", 0.2691, 0.1765, 0.8183], ["O", "1a", 0.2686, 0.8186, 0.0037], ["O", "1a", 0.3194, 0.2101, 0.5264], ["O", "1a", 0.3191, 0.2623, 0.2106], ["O", "1a", 0.3193, 0.5276, 0.2628], ["O", "1a", 0.4224, 0.4396, 0.6027], ["O", "1a", 0.4216, 0.9562, 0.44], ["O", "1a", 0.4232, 0.6018, 0.9586], ["O", "1a", 0.573, 0.3237, 0.9186], ["O", "1a", 0.5734, 0.9185, 0.7573], ["O", "1a", 0.5736, 0.7572, 0.3241], ["O", "1a", 0.7345, 0.6666, 0.6665], ["O", "1a", 0.7358, 0.0774, 0.1485], ["O", "1a", 0.7359, 0.1481, 0.7745], ["O", "1a", 0.7364, 0.7737, 0.0777], ["O", "1a", 0.7369, 0.3562, 0.1551], ["O", "1a", 0.7377, 0.1552, 0.4888], ["O", "1a", 0.7388, 0.4886, 0.3572], ["O", "1a", 0.9315, 0.3314, 0.9325], ["O", "1a", 0.9323, 0.7368, 0.3311], ["O", "1a", 0.9316, 0.9324, 0.7362]], "relaxed_in": "r²SCAN+U (U = 2.3 eV on Co)", "starting_structure": "a calculated one from the Materials Project"}, "ground_state": {"method": "r²SCAN+U", "program": "dft", "energy_above_hull_meV_per_atom": 9, "magnetic_order": "ferromagnetic", "kind_of_order_is_decided_in_this_method": false}, "notes_on_the_results": {"notes": ["By Löwdin's projections, Co's d orbitals hold 7.18 electrons, and dxy + dx²−y² − (dxz + dyz)/2 − dz² is −0.16, with z along the axis of Vzz. These counts move charge from anions to cations, so they compare only between sites with like neighbours, and to about 0.03 electron. A positive imbalance makes Vzz more positive, but uneven p orbitals, which aren't counted, often outweigh it.", "Where the asymmetry is near 1, Vzz's sign and axis say little.", "The remaining notes are on the crystal's structure and ground state.", "The crystal's relaxation began in space group P3 with 42 atoms in the primitive cell, and didn't keep that symmetry.", "The magnetic order is undecided, since the lowest states are too close to rank with confidence. The spins lie 7.2 Å or more apart and hardly couple, so they would be paramagnetic at all but the lowest temperatures.", "The electrons with a U may settle in several states, and this is the lowest that a search found in this cell."]}, "run_times": {"this_property": ["r²SCAN+U single point with electric field gradients (42 atoms, 72 k-points, spin-polarised): 3.2 min on 16 vCPUs (AMD EPYC).", "r²SCAN+U single point (42 atoms, 72 k-points, spin-polarised): 4.0 min on 16 vCPUs (AMD EPYC).", "Together these used 1.9 vCPU-hours."]}}